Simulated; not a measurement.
{"formula": "RbTbS2", "space_group": "R-3m", "property": "surface energy and band edges", "of": {"face": "(0 0 0 1)", "termination": "half a plane of Rb, with S at 2.32 Å beneath it as cut"}, "method": {"name": "r²SCAN+rVV10 on a slab, with HSE06 for the band edges that are marked so", "program": "our DFT code", "known_error": "In our tests on ten faces, ionisation energies were on average 0.4 eV off in HSE06 and 0.8 in r²SCAN, and up to 1.1 and 1.7 too low (MgO), and seven faces' affinities 0.3 and 0.4 eV off on average, and up to 0.9 and 1.2; the surface energy is untested."}, "notes": ["The cut leaves half of one plane on each side, and a face that ends in a whole plane can have very different values.", "The cut breaks 21.0 Rb–S (3.30 Å) bonds per nm², for the two new faces together.", "The band edges leave out the 4f levels of Tb, which may really lie in the gap and set the ionisation energy or the affinity.", "The slab is bare and stoichiometric. A learned potential (PET-OMat) chose its cut and starting positions, from which r²SCAN+rVV10 relaxed it, with its middle held. A reconstruction may have been missed.", "The remaining notes are on the crystal's structure and ground state.", "Tb is calculated as trivalent, with its 4f electrons held in the core, so their moment and levels are left out. Its PAW file is pslibrary's, regenerated with an added f projector that was set by agreement with VASP.", "The gap in r²SCAN+rVV10 is usually too narrow, but the 4f levels that are left out, above all Pr's and Tb's, can really lie inside a wide gap, and make the real one narrower still."], "structure": {"cell": {"a": 4.058, "c": 22.838}, "sites": [["Rb", "3a", 0, 0, 0], ["Tb", "3b", 0, 0, 0.5], ["S", "6c", 0, 0, 0.2315]], "relaxed_in": "r²SCAN+rVV10", "starting_structure": "a measured one from the Crystallography Open Database", "slab": {"atoms": 24, "thickness_A": 22.8, "surface_cell": {"a": 4.06, "b": 7.03, "gamma": 90.0}}}, "values": {"surface_energy_J_per_m2": 0.65, "ionisation_energy_eV": 1.88, "electron_affinity_eV": -0.7, "ionisation_energy_hse06_eV": 2.22, "electron_affinity_hse06_eV": -0.95, "tensile_surface_stress_averaged_over_directions_N_per_m": 0.0, "outer_atoms_move_out_from_slab_middle_A": {"Rb": -0.32}}, "ground_state": {"method": "r²SCAN+rVV10", "program": "our DFT code", "energy_above_hull_meV_per_atom": 0, "magnetic_order_without_4f_moments": "none"}, "notes_on_the_results": {"notes": ["The slab's lowest empty level lies 1.0 eV below the crystal's conduction band. It isn't counted as a state of the face, since it is bound by under 0.7 eV, if at all, and so probably spreads into the vacuum."]}, "run_times": {"this_property": ["The learned potential PET-OMat, first guess at the structure, which DFT may not use (4 atoms): 8 s on 4 vCPUs (AMD EPYC).", "The learned potential PET-OMat, screening and relaxations of candidate slabs, 3 runs (at most 128 atoms): from 19 s (1 face) to 2.3 min (13 faces) on 16 vCPUs (AMD EPYC), summing to 3.1 min.", "Our DFT code, r²SCAN+rVV10 relaxation in a fixed cell, 6 runs (cell with vacuum): from 10 s (28 atoms, 8 k-points, 5 steps) to 65 s (48 atoms, 6 k-points, 4 steps) on 16 vCPUs, summing to 2.6 min.", "Our DFT code, r²SCAN+rVV10 single point, 7 runs: from 8 s (8 atoms, 60 k-points) to 46 s (20 atoms, 6 k-points, cell with vacuum) on 4 vCPUs (Intel Xeon), summing to 2.7 min.", "Our DFT code, r²SCAN+rVV10 single point, 5 runs (cell with vacuum): from 9 s (28 atoms, 15 k-points) to 31 s (32 atoms, 9 k-points) on 16 vCPUs, summing to 99 s.", "Our DFT code, r²SCAN+rVV10 single point with band energies, 3 runs (cell with vacuum): from 15 s (24 atoms, 15 k-points, bands at 26 k-points) to 59 s (48 atoms, 9 k-points, bands at 20 k-points) on 16 vCPUs (Intel Xeon), summing to 1.7 min.", "Our DFT code, r²SCAN+rVV10 single point with band energies, 2 runs (4 atoms, bands at 1 k-point): 7 s (64 k-points) and 9 s (100 k-points) on 4 vCPUs (Intel Xeon).", "Our DFT code, HSE06 single point, 4 runs: from 17 s (4 atoms, 100 k-points) to 14 min (32 atoms, 4 k-points, cell with vacuum) on 16 vCPUs (Intel Xeon), summing to 20 min.", "Together these used 7.8 vCPU-hours.", "These runs were for 3 cuts of its faces together."]}}